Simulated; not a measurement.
{"formula": "PbTiO3", "space_group": "P2_1/m", "property": "electric field gradients and quadrupole couplings", "method": {"name": "r²SCAN+rVV10", "program": "dft", "known_error": "In our tests on 74 crystals, 83 quadrupole couplings of various elements lay typically 10% from the measured ones, and within 25% four times in five, though small ones can be far off."}, "notes": ["The gradients are for atoms at rest. Vzz is the tensor's principal value of largest size. A coupling is the size of eQVzz/h, for the isotope's tabulated quadrupole moment Q (Stone, IAEA, INDC(NDS)-0833, 2021). A site's number counts its element's sites in the structure's order.", "Spin–orbit coupling is left out, which can move the gradients at and beside Pb. In our tests it moved some heavy elements' by next to nothing, and Bi's in Bi₂Se₃ by over half.", "We haven't compared a gradient at Pb with measurement, so the known error doesn't cover it.", "The remaining notes are on the crystal's structure and ground state.", "The gap in r²SCAN+rVV10 is typically 20 to 30% too narrow, by our tests."], "caution": "The crystal's structure or ground state is in some doubt; see the notes after the results.", "values": {"sites": {"Pb": {"Vzz_1e21_V_per_m2": -38.5, "asymmetry": 0.27}, "Ti": {"Vzz_1e21_V_per_m2": 6.83, "asymmetry": 0.22, "Vzz_axis": "along c", "isotope": "49Ti", "quadrupole_coupling_size_MHz": 40.8, "highest_NQR_line_MHz": 8.7}, "O1": {"Vzz_1e21_V_per_m2": -4.95, "asymmetry": 0.28, "isotope": "17O", "quadrupole_coupling_size_MHz": 3.06, "highest_NQR_line_MHz": 0.906}, "O2": {"Vzz_1e21_V_per_m2": -1.33, "asymmetry": 0.24, "isotope": "17O", "quadrupole_coupling_size_MHz": 0.822, "highest_NQR_line_MHz": 0.244}}}, "structure": {"cell": {"a": 3.758, "b": 5.874, "c": 6.321, "beta": 95.09}, "sites": [["Pb", "2e", 0.0807, 0.25, 0.356], ["Ti", "2e", 0.5022, 0.25, 0.9393], ["O", "2e", 0.0045, 0.25, 0.999], ["O", "4f", 0.469, 0.5114, 0.7778]], "relaxed_in": "r²SCAN+rVV10", "starting_structure": "a calculated one from the Alexandria database"}, "ground_state": {"method": "r²SCAN+rVV10", "program": "dft", "energy_above_hull_meV_per_atom": 96, "magnetic_order": "none"}, "notes_on_the_results": {"notes": ["The remaining notes are on the crystal's structure and ground state.", "The crystal lies 96 meV per atom above another structure of this formula, a measured one (COD 2107521) in space group P4mm."]}, "run_times": {"this_property": ["r²SCAN+rVV10 single point with electric field gradients (10 atoms, 300 k-points): 5 s on 16 vCPUs (AMD EPYC)."]}}